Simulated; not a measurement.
{"formula": "ScZn11Si", "space_group": "C2/m", "property": "optical response and colour of a metal", "method": {"name": "r²SCAN", "program": "dft", "known_error": "In our tests on 21 metals, its reflectance near 633 nm missed the measured one by 4 percentage points in the median, but by 19 to 28 in copper, TiN and AuAl₂, and in an earlier test by 38 in VN."}, "notes": ["The spectrum is that of independent particles, without local fields or spin–orbit coupling. The free electrons' damping isn't calculated, but taken as 0.1 eV. The transitions between bands are smeared by 0.1 eV, and their lifetimes, which would smooth peaks and dips, are left out.", "A reflectance is a flat surface's at normal incidence, and the colour is that of its mirror reflection in daylight. They and ε are means over polarisations. The film is free-standing and has that mean ε, and the sunlight is AM1.5G. The sphere is far smaller than the wavelength, and a value for a range is a mean over photon energy.", "The lowest plasmon is taken as the first energy at which ε₁ rises through zero with an ε₂ under 2, or under 5 if that zero is sharp. The strongest peak of energy loss can lie far higher. Over 8 eV ε₁ often grazes zero, so the plasmon can be many eV wide, and another zero could have counted. Its energy hasn't been tested against measurement."], "values": {"unscreened_plasma_energy_of_free_electrons_eV": 5.08, "least_unscreened_plasma_energy_over_polarisations_eV": 4.49, "polarisation_of_plasmon_and_onset": "in the direction in which the crystal conducts best", "lowest_plasmon_eV": 13.15, "interband_onset_eV": null, "reflectance_percent": {"450 nm": 70, "550 nm": 70, "633 nm": 68, "650 nm": 68}, "permittivity_at_633_nm": {"ε1": -7.8, "ε2": 43}, "interband_ε2": {"0.5 eV": 74, "0.75 eV": 53, "1 eV": 50, "1.25 eV": 53, "1.5 eV": 48, "2 eV": 42, "3 eV": 23, "5 eV": 4.1}, "plasmonic_quality_−ε1/ε2_at_633_nm": 0.18, "colour_CIELAB": {"L*": 87, "a*": -1, "b*": -1, "C*": 1}, "sunlight_absorbed_by_an_opaque_piece_percent": 30, "daylight_through_a_10_nm_film_percent": 9, "width_of_hyperbolic_range_eV": 0.0, "absorption_of_a_small_sphere_in_water_um2_per_um3": {"400 to 700 nm": 7.3, "700 to 1350 nm": 2.8}, "mean_interband_ε2_from_800_to_2500_nm": 53}, "structure": {"cell": {"a": 5.147, "b": 12.255, "c": 6.612, "beta": 112.95}, "sites": [["Sc", "2a", 0, 0, 0], ["Zn", "2d", 0, 0.5, 0.5], ["Zn", "4e", 0.25, 0.25, 0], ["Zn", "8j", 0.1049, 0.3923, 0.2146], ["Zn", "8j", 0.1811, 0.1768, 0.3523], ["Si", "2c", 0, 0, 0.5]], "relaxed_in": "r²SCAN", "starting_structure": "a calculated one from the Alexandria database"}, "ground_state": {"method": "r²SCAN", "program": "dft", "energy_above_hull_meV_per_atom": 79, "magnetic_order": "none"}, "notes_on_the_results": {"notes": ["The free electrons' plasma energy is 5.08 eV (5.9 at 4° from a, 4.8 nearly perpendicular to the ab plane and 4.5 along b). The plasmon is given for light polarised in the direction in which the crystal conducts best. With the transitions between bands, the lowest plasmon lies at 13.15 eV, where that polarisation's ε₁ rises through zero and ε₂, with the free electrons' part, is 0.64.", "For light polarised in the direction in which the crystal conducts best, the ε₂ of the transitions between bands is already over 1 at 0.3 eV, the lowest energy that is looked at, so no onset is given. A clear window, in which it stays under 1 just above the plasmon, is looked for only where the plasmon lies under 5 eV.", "At 633 nm, depending on the polarisation, the reflectance runs from 66 to 71%, a contrast of 5 points.", "The absorption of a small sphere of it in water has no strong, clear peak between 0.5 and 5 eV, but rises to 53 μm² per μm³ by 5 eV. The sphere's plasmon needs ε₁ near −3.5 and a small ε₂.", "From 0.81 eV to 1.84 eV, ε₁ is negative for one polarisation and positive for another. But to count as hyperbolic it has to be larger in size than ε₂ in both, and no such range is 0.05 eV wide. Within that stretch it comes nearest at 0.98 eV, where ε is −15 + 58i along a and 12 + 43i perpendicular to the ab plane."]}, "run_times": {"this_property": ["r²SCAN single point with independent-particle optics (13 atoms, 375 k-points, 139 bands, k·p interpolation between the k-points): 42 s on 16 vCPUs (AMD EPYC)."]}}